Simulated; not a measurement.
{"formula": "SiC", "space_group": "P6_3mc", "property": "point defect", "of": {"defect": "C vacancy", "site": ["C", "2a", 0, 0, 0.1719]}, "method": {"name": "HSE06 supercell at one k-point, with the atoms held where r²SCAN left them after a search in PBEsol, and corrected for its size", "program": "VASP 6.6.1, with our DFT code for the band gap and the permittivities, and pydefect 0.10.1 for the correction", "known_error": "Seven anion vacancies' levels were 0.5 eV from measured ones on average."}, "notes": ["The remaining notes are on the crystal's structure and ground state.", "The gap in r²SCAN is typically 20 to 30% too narrow, by our tests."], "caution": "Some of these results are doubtful; see the notes after them.", "structure": {"cell": {"a": 3.078, "c": 40.289}, "sites": [["Si", "2a", 0, 0, 0], ["Si", "2a", 0, 0, 0.125], ["Si", "2a", 0, 0, 0.2501], ["Si", "2b", "1/3", "2/3", 0.0625], ["Si", "2b", "1/3", "2/3", 0.3125], ["Si", "2b", "1/3", "2/3", 0.4376], ["Si", "2b", "1/3", "2/3", 0.6876], ["Si", "2b", "1/3", "2/3", 0.8751], ["C", "2a", 0, 0, 0.0469], ["C", "2a", 0, 0, 0.1719], ["C", "2a", 0, 0, 0.297], ["C", "2b", "1/3", "2/3", 0.1095], ["C", "2b", "1/3", "2/3", 0.3594], ["C", "2b", "1/3", "2/3", 0.4844], ["C", "2b", "1/3", "2/3", 0.7346], ["C", "2b", "1/3", "2/3", 0.9221]], "relaxed_in": "r²SCAN", "starting_structure": "a calculated one from the Materials Project"}, "values": {"host_band_gap_eV": 2.87, "stable_charges": [2, 1, 0, -1], "transition_levels": [{"charges": "+2/+1", "above_valence_band_eV": 1.49, "below_conduction_band_eV": 1.39}, {"charges": "+1/0", "above_valence_band_eV": 1.62, "below_conduction_band_eV": 1.25}, {"charges": "0/-1", "above_valence_band_eV": 2.85, "below_conduction_band_eV": 0.02}]}, "ground_state": {"method": "r²SCAN", "program": "our DFT code", "energy_above_hull_meV_per_atom": 0, "magnetic_order": "none"}, "notes_on_the_results": {"notes": ["Charges from +4 to −4 were calculated, in a supercell of 288 atoms whose images lie 9.2 Å apart. There, at one mean-value k-point, away from Γ, VASP relaxed 25 defect structures with PBEsol, and then, with r²SCAN, the best at each charge that the defect held. A relaxation stops, often at its first step in the second functional, once it is predicted to gain under 4 meV more in the first or 8 meV in the second, and that gain is counted. One that runs out of steps may have up to 50 meV left. The size correction (after Kumagai and Oba) uses a static permittivity of 9.8 to 10.3 by axis. Of three sites it is on the one that is lowest at a charge of +4, by 0.07 and 0.20 eV in PBEsol. Its other charges were started only there, and on another site its levels may differ. Of the eight sites that C has, only three were calculated.", "VASP then ran HSE06 on four of the defect's structures and on the perfect cell, with the atoms held. Those are the states that were stable in r²SCAN or might become so, and the hybrid hasn't tested any other charge. The valence-band top is the perfect cell's highest level, moved by r²SCAN's step from its k-point to the true top, and the gap of 2.9 eV is HSE06's by our DFT code.", "As the Fermi level rises through the gap, the defect's charge goes from +2 to +1, then 0, then −1. (+2/+1) lies 1.49 eV above the valence-band top and 1.39 eV below the conduction-band bottom. (+1/0) lies 1.62 eV above the valence-band top and 1.25 eV below the conduction-band bottom. (0/−1) lies 2.85 eV above the valence-band top and 0.02 eV below the conduction-band bottom.", "Counting from the valence-band top, the study from r²SCAN's energies, in the same gap, has (+2/+1) at 1.54 eV; (+1/0) at 1.80 eV; (0/−1) at 2.82 eV.", "At a charge of +2, its 4 nearest Si (at first 1.89 Å away) move about 0.15 Å outwards. At a charge of +1, with one unpaired electron and 44% of the atoms' spin on two Si, its 4 nearest Si (at first 1.89 Å away) move about 0.05 Å outwards. At a charge of 0, its 4 nearest Si (at first 1.89 Å away) move about 0.05 Å inwards. At a charge of −1, with one unpaired electron and 67% of the atoms' spin on four Si and two C, its 4 nearest Si (at first 1.89 Å away) move about 0.1 Å inwards.", "The charge +1 is stable by only 0.07 eV, which is within this method's error, so it may not be stable at all. The level (0/−1) lies so near the conduction-band bottom that the charge −1 may not be stable. HSE06 often makes so wide a gap too narrow, by a few tenths of an eV or, in the widest, by over 2 eV, so levels may lie further from one edge or both than is given, and one just inside the true gap may be missed.", "The remaining notes are on the crystal's structure and ground state.", "One structure of this formula that might lie lower, SiC (a second form in space group R3m, with 98 atoms in its primitive cell), went uncalculated, so the energy above the hull may be too low."]}, "run_times": {"this_property": ["Our DFT code, r²SCAN single point (32 atoms, 64 k-points): 8 s on 4 vCPUs (AMD EPYC).", "Our DFT code, HSE06 single point (32 atoms, 64 k-points): 62 s on 16 vCPUs (AMD EPYC).", "Our DFT code, r²SCAN single point with band energies (32 atoms, 100 k-points, bands at 4 k-points): 11 s on 4 vCPUs (AMD EPYC).", "Our DFT code, r²SCAN DFPT Γ-point phonons, permittivity and Born charges with their ground state (32 atoms, 64 k-points, further k-points of its own for the field's response): 94 s on 16 vCPUs (AMD EPYC).", "pydefect, finite-size charge corrections, 29 runs: 4 to 8 s each on 4 vCPUs, summing to 2.6 min.", "Its runs, timed or not, include those on the perfect crystal, and the semilocal search for the defect's structures."]}}